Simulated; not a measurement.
{"formula": "C2H4Ba2F2O6S2", "space_group": "P2_1/c", "property": "electric field gradients and quadrupole couplings", "method": {"name": "r²SCAN+rVV10", "program": "dft", "known_error": "In our tests on 74 crystals, 83 quadrupole couplings of various elements lay typically 10% from the measured ones, and within 25% four times in five, though small ones can be far off."}, "notes": ["The gradients are for atoms at rest. Vzz is the tensor's principal value of largest size. A coupling is the size of eQVzz/h, for the isotope's tabulated quadrupole moment Q (Stone, IAEA, INDC(NDS)-0833, 2021). A site's number counts its element's sites in the structure's order.", "Our tests had no ²H. Where water or a CH₃, NH₃ or NH₄ group turns, a measured coupling is an average, and can be far smaller.", "The remaining notes are on the crystal's structure and ground state.", "The gap in r²SCAN+rVV10 is typically 20 to 30% too narrow, by our tests."], "caution": "Some of these results are doubtful; see the notes after them.", "structure": {"cell": {"a": 10.692, "b": 6.62, "c": 6.8, "beta": 106.33}, "sites": [["Ba", "4e", 0.1156, 0.0289, 0.2841], ["H", "4e", 0.4334, 0.5462, 0.6692], ["H", "4e", 0.4404, 0.196, 0.0586], ["C", "4e", 0.441, 0.0337, 0.0326], ["O", "4e", 0.1853, 0.0408, 0.9124], ["O", "4e", 0.2987, 0.7414, 0.3039], ["O", "4e", 0.2991, 0.0958, 0.6576], ["S", "4e", 0.2956, 0.524, 0.3375], ["F", "4e", 0.0176, 0.7264, 0.0052]], "relaxed_in": "r²SCAN+rVV10", "starting_structure": "a measured one from the Crystallography Open Database"}, "values": {"sites": {"Ba": {"Vzz_1e21_V_per_m2": 11.6, "asymmetry": 0.31, "isotope": "137Ba", "quadrupole_coupling_size_MHz": 66.4, "highest_NQR_line_MHz": 33.7}, "H1": {"Vzz_1e21_V_per_m2": 2.66, "asymmetry": 0.04, "isotope": "2H", "quadrupole_coupling_size_MHz": 0.184, "highest_NQR_line_MHz": 0.139}, "H2": {"Vzz_1e21_V_per_m2": 2.69, "asymmetry": 0.03, "isotope": "2H", "quadrupole_coupling_size_MHz": 0.186, "highest_NQR_line_MHz": 0.141}, "C": {"Vzz_1e21_V_per_m2": 1.9, "asymmetry": 0.76}, "O1": {"Vzz_1e21_V_per_m2": 12.6, "asymmetry": 0.15, "Vzz_axis": "towards a neighbouring S", "isotope": "17O", "quadrupole_coupling_size_MHz": 7.81, "highest_NQR_line_MHz": 2.33}, "O2": {"Vzz_1e21_V_per_m2": 12.3, "asymmetry": 0.09, "Vzz_axis": "towards a neighbouring S", "isotope": "17O", "quadrupole_coupling_size_MHz": 7.62, "highest_NQR_line_MHz": 2.28}, "O3": {"Vzz_1e21_V_per_m2": 12.2, "asymmetry": 0.14, "Vzz_axis": "towards a neighbouring S", "isotope": "17O", "quadrupole_coupling_size_MHz": 7.54, "highest_NQR_line_MHz": 2.25}, "S": {"Vzz_1e21_V_per_m2": -2.33, "asymmetry": 0.42, "isotope": "33S", "quadrupole_coupling_size_MHz": 3.9, "highest_NQR_line_MHz": 2.01}, "F": {"Vzz_1e21_V_per_m2": -1.26, "asymmetry": 0.95}}}, "ground_state": {"method": "r²SCAN+rVV10", "program": "dft", "energy_above_hull_meV_per_atom": 105, "magnetic_order": "none"}, "notes_on_the_results": {"notes": ["By Löwdin's projections, O1's p orbital along the axis of Vzz holds 1.44 electrons, and the two across it 1.77 each on average; O2's p orbital along the axis of Vzz holds 1.45 electrons, and the two across it 1.77 each on average; O3's p orbital along the axis of Vzz holds 1.45 electrons, and the two across it 1.77 each on average. These counts move charge from anions to cations, so they compare only between sites with like neighbours, and to about 0.03 electron. In our tests such counts followed large changes of a gradient, but not always those of about 10%.", "Where the asymmetry is near 1, Vzz's sign and axis say little."]}, "run_times": {"this_property": ["r²SCAN+rVV10 single point with electric field gradients (36 atoms, 90 k-points): 16 s on 16 vCPUs (AMD EPYC).", "r²SCAN+rVV10 single point (36 atoms, 90 k-points): 23 s on 16 vCPUs (AMD EPYC).", "Together these used 10 vCPU-minutes."]}}